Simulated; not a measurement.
{"formula": "Ba2SnS4", "space_group": "Pna2_1", "property": "refractive index and optical absorption", "method": {"name": "r²SCAN+rVV10 by independent particles, moved to HSE06's gap, without excitons, local fields, phonons or spin–orbit coupling", "program": "dft", "known_error": "In our tests on 54 crystals with direct gaps over 1.2 eV, it missed the refractive index measured below the gap by 3% on average, while Abbe numbers were about a quarter too high, and absorption near the edge was often only half the measured."}, "notes": ["The onsets share the error of HSE06's gap. In our tests on 150 semiconductors to which it gave 1 to 4 eV, HSE06 missed the measured gap by 0.3 eV on average, and was up to about 1 eV too narrow in ionic ones.", "The remaining notes are on the crystal's structure and ground state.", "A real form can lie above another if it is made at high pressure or temperature. DFT can also misrank two forms, as r²SCAN puts rutile above anatase, and hcp Co above bcc.", "The gap in r²SCAN+rVV10 is typically 20 to 30% too narrow, by our tests."], "caution": "The crystal's structure or ground state is in some doubt; see the notes after the results.", "values": {"refractive_index_at_long_wavelengths": 2.21, "electronic_permittivity": 4.88, "refractive_index_at_589_nm": 2.31, "refractive_index_at_589_nm_by_polarisation": {"along a": 2.32, "along b": 2.3, "along c": 2.31}, "birefringence_at_long_wavelengths": 0.02, "birefringence_at_589_nm": 0.02, "abbe_number": 16, "onset_of_direct_absorption_at_1_per_μm_eV": 3.55, "onset_above_band_gap_eV": 0.05, "onset_of_direct_absorption_at_10_per_μm_eV": 3.75, "direct_absorption_at_589_nm_per_μm": 0, "efficiency_of_an_ideal_solar_cell_0.5_μm_thick_by_direct_absorption_percent": 1.1}, "structure": {"cell": {"a": 17.811, "b": 7.398, "c": 12.62}, "sites": [["Ba", "4a", 0.0567, 0.2283, 0], ["Ba", "4a", 0.1264, 0.1959, 0.385], ["Ba", "4a", 0.1257, 0.7186, 0.7639], ["Ba", "4a", 0.1885, 0.6987, 0.1512], ["Sn", "4a", 0.0237, 0.2737, 0.6545], ["Sn", "4a", 0.2321, 0.7139, 0.4932], ["S", "4a", 0.0048, 0.0388, 0.7776], ["S", "4a", 0.0378, 0.4603, 0.2226], ["S", "4a", 0.0439, 0.7907, 0.9948], ["S", "4a", 0.1125, 0.8398, 0.5276], ["S", "4a", 0.149, 0.3557, 0.6169], ["S", "4a", 0.1985, 0.1392, 0.1515], ["S", "4a", 0.2022, 0.4828, 0.9366], ["S", "4a", 0.2482, 0.9974, 0.8571]], "relaxed_in": "r²SCAN+rVV10", "starting_structure": "a measured one from the Crystallography Open Database"}, "ground_state": {"method": "r²SCAN+rVV10", "program": "dft", "energy_above_hull_meV_per_atom": 14, "magnetic_order": "none"}, "notes_on_the_results": {"notes": ["Every transition is moved up by 0.62 eV, which makes the least direct gap 3.51 eV, as in HSE06. That is also its band gap.", "The transition across r²SCAN+rVV10's least direct gap, at Γ, is allowed: its Kane energy 2|p|²/m is 1.08 eV, as a mean over polarisations (0.00 along a, 3.2 along b and 0.00 along c). Another strong transition lies only 0.11 eV higher, and isn't counted.", "Some polarisation reaches 1 per μm at 3.51 eV, and at 3.61 eV all of them do, a spread of 0.09 eV. By axis, it is first reached at 3.61 eV along a, 3.51 eV along b and 3.60 eV along c.", "Up to 11 eV, the mean ε₂, smoothed by 0.1 eV, has a peak of 10 at 6.5 eV.", "The remaining notes are on the crystal's structure and ground state.", "The crystal lies 14 meV per atom above another structure of this formula, one from the Materials Project in space group P2_1/c."]}, "run_times": {"this_property": ["HSE06 single point with band energies (56 atoms, 4 k-points, bands at 6 k-points): 88 s on 32 vCPUs (Intel Xeon).", "r²SCAN+rVV10 single point with independent-particle optics (56 atoms, 12 k-points, 6-point k-mesh for the optics, 602 bands, k·p interpolation between the k-points): 2.8 min on 16 vCPUs (AMD EPYC).", "r²SCAN+rVV10 single point with independent-particle optics (56 atoms, 12 k-points, 1 k-point for the optics, 201 empty bands): 2.0 min on 16 vCPUs (AMD EPYC).", "Together these used 2.1 vCPU-hours."]}}